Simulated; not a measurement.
{"formula": "Sr2GaBi5", "space_group": "I4mm", "property": "relaxed structure and formation energy", "method": {"name": "r²SCAN+rVV10", "program": "dft"}, "notes": ["A learned potential took the relaxation's first steps, and DFT finished it. No distortion of lower symmetry was looked for, except any that an order of spins or orbitals brings, so the crystal may be unstable against one.", "The values with spin–orbit coupling rest on a further run, with no atom moved. All the others leave it out.", "The hull is built from a list of measured and predicted phases of these elements, in the same method. Most of those were relaxed by a learned potential and then loosely by DFT, which in a few left the potential's cell as it was.", "Without spin–orbit coupling, which lowers free atoms of Tl, Pb, Bi and Po, the cohesive energy is too high.", "The states at the Fermi level are averaged over about 0.1 eV.", "A label such as Bi1 counts that element's sites, in the structure's order.", "Our list of phases has no other structure of this formula, so none was compared."], "structure": {"cell": {"a": 6.891, "c": 10.437}, "sites": [["Sr", "4b", 0, 0.5, 0], ["Ga", "2a", 0, 0, 0.0599], ["Bi", "2a", 0, 0, 0.5037], ["Bi", "8c", 0.2485, 0.2485, 0.2504]], "relaxed_in": "r²SCAN+rVV10", "before_relaxation": {"source": "a calculated one from the Alexandria database", "space_group": "I4mm", "cell": {"a": 7.023, "c": 10.373}, "sites": [["Sr", "4b", 0, 0.5, 0], ["Ga", "2a", 0, 0, 0.0455], ["Bi", "2a", 0, 0, 0.5034], ["Bi", "8c", 0.2482, 0.2482, 0.2499]]}}, "values": {"formation_energy_eV_per_atom": -0.466, "energy_above_hull_meV_per_atom": 87, "cohesive_energy_eV_per_atom": 2.92, "band_gap_eV": 0.0, "states_at_fermi_level_per_eV_per_atom": 0.52, "unenhanced_sommerfeld_coefficient_mJ_per_K2_per_mol_of_atoms": 1.23, "density_g_per_cm3": 8.64, "volume_Å3_per_atom": 30.97, "magnetic_order": "none", "formation_energy_with_spin_orbit_eV_per_atom": -0.472, "band_gap_with_spin_orbit_eV": 0.0, "states_at_fermi_level_with_spin_orbit_per_eV_per_atom": 0.58, "dimensions_of_bonding": 3, "is_polar": true, "nearest_neighbours_Å": {"Ga–Bi": 3.13, "Sr–Bi": 3.45}, "neighbours": {"Sr": "10 Bi (2 at 3.45 and 8 at 3.57 Å) and 2 Ga at 3.50 Å [cuboctahedron]", "Ga": "4 Bi at 3.13 Å and 4 Sr at 3.50 Å", "Bi1": "4 Sr at 3.45 Å and 8 Bi (4 at 3.55 and 4 at 3.59 Å) [cuboctahedron]", "Bi2": "1 Ga at 3.13 Å, 6 Bi at 3.43 to 3.59 Å and 4 Sr at 3.57 Å"}, "lowest_mixture_of_other_formulas": [{"formula": "SrBi2", "space_group": "P2_1/m", "share_of_atoms": 0.656, "formation_energy_eV_per_atom": -0.726, "structure_is_by_analogy": true}, {"formula": "Bi", "share_of_atoms": 0.188}, {"formula": "SrGa4", "space_group": "I4/mmm", "share_of_atoms": 0.156, "formation_energy_eV_per_atom": -0.492, "structure_is_from": "the Materials Project"}], "energy_above_that_mixture_meV_per_atom": 87}, "notes_on_the_results": {"notes": ["The formation energy is relative to fcc Sr (ferromagnetic in r²SCAN+rVV10, unlike the real metal; the moments lower that metal by about 8 meV per Sr atom), α-Ga and rhombohedral Bi.", "No lower state came from starting with parallel or opposed spins."], "on_the_method": {"known_error": "On compounds with a large volume per atom in our tests, it missed measured formation enthalpies by 0.06 eV per atom and volumes by 1.7% on average. Its competing phases and elements may have used any of our builds. Put on one zero, their energies agreed within 0.13 meV per atom in nine of ten, but about one magnetic run in fifty ended in another state."}}, "run_times": {"relaxation_and_ground_state": ["The learned potential PET-MAD, first guess at the structure, which DFT may not use (8 atoms): 16 s on 4 vCPUs (AMD EPYC).", "r²SCAN+rVV10 single point, 8 runs (8 atoms): from 8 s (128 k-points, light settings) to 20 s (7×7×7 k-mesh) on 4 vCPUs (AMD EPYC), summing to 1.9 min.", "r²SCAN+rVV10 single point, 4 runs (spin-polarised, light settings): from 10 s to 12 s (both of those: 16 atoms, 64 k-points) on 16 vCPUs, summing to 44 s.", "r²SCAN+rVV10 relaxation, 2 runs (8 atoms): 10 s (144 k-points, 4 steps) and 14 s (7×7×7 k-mesh, 6 steps) on 16 vCPUs (AMD EPYC).", "r²SCAN+rVV10 single point with band energies (8 atoms, 200 k-points, bands at 90 k-points): 9 s on 16 vCPUs (AMD EPYC).", "r²SCAN+rVV10 single point with density of states (8 atoms, 75 k-points, 600-point k-mesh for the density of states): 33 s on 4 vCPUs (Intel Xeon).", "r²SCAN+rVV10+SOC single point with density of states (8 atoms, 75 k-points, 600-point k-mesh for the density of states): 27 s on 16 vCPUs (AMD EPYC).", "Together these used 39 vCPU-minutes."]}}